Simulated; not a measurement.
{"formula": "SrMg2Au2In", "space_group": "P-3m1", "property": "Bader charges", "method": {"name": "r²SCAN, with Bader's analysis of the density", "program": "our DFT code", "known_error": "In our tests on over 100 crystals, our DFT code's and VASP's mean charges of an element differed by 0.01 e in the median, and by about 0.3 e at most, in perchlorates, where our DFT code's match a calculation with all the electrons."}, "notes": ["A Bader charge is not an oxidation state: in a salt it's usually smaller, and in an alloy it also counts how the atoms share the space.", "Our own script averages the atoms' charges, and gives any maximum of the density on a bond between two like atoms of a non-metal or metalloid to those atoms.", "Electrons between the atoms, as in an electride, count as an atom's unless the density has a maximum there.", "The values leave out spin–orbit coupling."], "values": {"mean_charges_e": {"Sr": 1.42, "Mg": 1.51, "Au": -2.03, "In": -0.36}, "mean_basin_volumes_Å3": {"Sr": 20.7, "Mg": 7.4, "Au": 39.6, "In": 25.9}}, "structure": {"cell": {"a": 4.692, "c": 7.374}, "sites": [["Sr", "1a", 0, 0, 0], ["Mg", "2d", "1/3", "2/3", 0.3293], ["Au", "2d", "1/3", "2/3", 0.7185], ["In", "1b", 0, 0, 0.5]], "relaxed_in": "r²SCAN", "starting_structure": "a calculated one from the Alexandria database"}, "ground_state": {"method": "r²SCAN", "program": "our DFT code", "energy_above_hull_meV_per_atom": 69, "magnetic_order": "none"}, "run_times": {"this_property": ["Our DFT code, r²SCAN single point with Bader charges (6 atoms, 756 k-points): 19 s on 4 vCPUs (AMD EPYC)."]}}